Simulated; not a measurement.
{"formula": "Fe4N", "space_group": "Pm-3m", "property": "relaxed structure and ground state", "method": {"name": "vdW-DF2", "program": "VASP 6.6.1", "in_general": "The crystal is relaxed with density functional theory in VASP, a plane-wave PAW code, using vdW-DF2, a nonlocal van der Waals functional, with spin. DFT starts from a learned potential's guess (PET-MAD or PET-OMat) where that lies near the starting structure, and from the starting structure too where the guess goes far. A few collinear magnetic orders are tried wherever a moment survives, and the relaxation keeps the starting symmetry unless such an order lowers it. All this is at 0 K, for perfectly ordered crystals, without zero-point energy, spin–orbit coupling or a Hubbard U. VASP gives the energies, forces and stresses, and our own optimiser moves the atoms and the cell, with the stress corrected for the finite cutoff.", "caveats": ["This functional's exchange is a GGA's, which makes a magnetic insulator's gap far too narrow, or closes it. In our test rev-vdW-DF2 gave NiCl₂ 1.0 eV, where HSE06 gave 4.2.", "This is the accepted structure, with N in an octahedron of Fe. It has also been described in P-43m."]}, "notes": ["This functional's exchange is a GGA's, which makes a magnetic insulator's gap far too narrow, or closes it. In our test rev-vdW-DF2 gave NiCl₂ 1.0 eV, where HSE06 gave 4.2."], "values": {"volume_Å3_per_atom": 11.7, "density_g_per_cm3": 6.74, "formation_energy_eV_per_atom": 0.02, "band_gap_eV": 0.0, "magnetic_order": "ferromagnetic", "net_spin_moment_μB_per_formula_unit": 10.14, "largest_atomic_spin_moment_μB": 2.96}, "structure": {"cell": {"a": 3.882}, "sites": [["Fe", "1a", 0, 0, 0], ["Fe", "3c", 0, 0.5, 0.5], ["N", "1b", 0.5, 0.5, 0.5]], "relaxed_in": "vdW-DF2", "starting_structure": "a calculated one from the Alexandria database", "before_relaxation": {"space_group": "Pm-3m", "cell": {"a": 3.793}, "sites": [["Fe", "1a", 0, 0, 0], ["Fe", "3c", 0, 0.5, 0.5], ["N", "1b", 0.5, 0.5, 0.5]]}}, "notes_on_the_results": {"notes": ["Relaxed Fe₄N: space group Pm-3m, 5 atoms in the primitive cell, 11.70 Å³ per atom, 6.74 g/cm³", "Neighbours: Fe1 has 12 Fe at 2.75 Å [cuboctahedron]. Fe2 has 2 N at 1.94 Å (180° apart) and 12 Fe at 2.75 Å. N has 6 Fe at 1.94 Å [NFe₆ octahedron].", "Formation energy: 0.020 eV per atom, from ferromagnetic bcc Fe (space group Im-3m) and N₂ molecules.", "Magnetism: ferromagnetic, with a net moment of 10.14 μB per formula unit (μ₀M = 2.019 T). The pairs that N bridges at over 140° are Fe–N–Fe at 3.88 Å (180°). The moments within atomic spheres, whose radii are about 0.4 of each atom's shortest bond and so grow with it, are Fe1 2.96, Fe2 2.26, N 0.05 μB.", "This is the lowest state found from 15 collinear starts (one more did not converge). On the structure relaxed from parallel spins, rougher runs with fewer k-points give the states these energies in meV per Fe, by the share of pairs that are opposed: parallel, 0; 1/3 of Fe1–Fe2 at 2.75 Å, 2/3 of Fe2–Fe2 at 2.75 Å and 1/3 of bridged Fe2–Fe2 at 3.88 Å, +53; 1/4 of Fe1–Fe2 at 2.75 Å, 1/4 of Fe2–Fe2 at 2.75 Å and half of bridged Fe2–Fe2 at 3.88 Å, +63; half of Fe1–Fe2 at 2.75 Å, half of Fe2–Fe2 at 2.75 Å and all of bridged Fe2–Fe2 at 3.88 Å, +142. With each relaxed and with the full k-points, the best other state lies 18.2 meV per Fe higher. The best other state turns over less often than the simplest orders do, as with two layers up and two down, or unevenly, as with one spin in four. The lowest of those simplest orders lies at +161 meV per Fe with the full k-points. The list leaves out further states, from +66 up.", "Band gap (vdW-DF2): none, so it is a metal. The density of states at the Fermi level, averaged over about 0.1 eV, is 0.87 per eV per atom. Its spin polarisation is 62%, in favour of the minority spin."]}, "run_times": {"this_calculation": ["The learned potential PET-OMat, first guess at the structure, which DFT may not use (5 atoms): 9 s on 4 vCPUs (AMD EPYC).", "VASP, vdW-DF2 single point, 22 runs: from 25 s (5 atoms, 5×5×5 k-mesh, spin-polarised, light settings) to 12 min (10 atoms, 216 k-points, spin-polarised, light settings) on 16 vCPUs, summing to 57 min.", "VASP, vdW-DF2 single point (20 atoms, 108 k-points, spin-polarised, light settings): 6.5 min on 32 vCPUs (AMD EPYC).", "The learned potential PET-OMat, finite-difference Hessian to precondition DFT's relaxation, 6 runs: from 9 s to 12 s (both of those: 5 atoms) on 4 vCPUs (AMD EPYC), summing to 62 s.", "VASP, vdW-DF2 relaxation, 6 runs (spin-polarised): from 3.2 min (5 atoms, 500 k-points, 2 steps) to 22 min (10 atoms, 192 k-points, 5 steps) on 16 vCPUs, summing to 49 min.", "VASP, vdW-DF2 single point, with its SCF unconverged, 2 runs (10 atoms, 216 k-points, spin-polarised, light settings): 43 to 47 min each on 16 vCPUs (AMD EPYC).", "VASP, check of an input that wasn't run, unfinished: 2 s on 16 vCPUs (AMD EPYC).", "VASP, vdW-DF2 single point with band energies (5 atoms, 864 k-points, bands at 85 k-points, spin-polarised): 2.6 min on 16 vCPUs (AMD EPYC).", "Together these used 57 vCPU-hours."]}}